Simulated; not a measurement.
{"formula": "Ba2HOBr", "space_group": "Cmme", "property": "electric field gradients and quadrupole couplings", "method": {"name": "r²SCAN+rVV10", "program": "dft", "known_error": "In our tests on 74 crystals, 83 quadrupole couplings of various elements lay typically 10% from the measured ones, and within 25% four times in five, though small ones can be far off."}, "notes": ["The gradients are for atoms at rest. Vzz is the tensor's principal value of largest size. A coupling is the size of eQVzz/h, for the isotope's tabulated quadrupole moment Q (Stone, IAEA, INDC(NDS)-0833, 2021).", "Our tests had no ²H. Where water or a CH₃, NH₃ or NH₄ group turns, a measured coupling is an average, and can be far smaller.", "The remaining notes are on the crystal's structure and ground state.", "The gap in r²SCAN+rVV10 is typically 20 to 30% too narrow, by our tests."], "caution": "Some of these results are doubtful; see the notes after them.", "values": {"sites": {"Ba": {"Vzz_1e21_V_per_m2": 10.6, "asymmetry": 0.08, "isotope": "137Ba", "quadrupole_coupling_size_MHz": 60.4, "highest_NQR_line_MHz": 30.2}, "O": {"Vzz_1e21_V_per_m2": -1.05, "asymmetry": 0.89, "isotope": "17O", "quadrupole_coupling_size_MHz": 0.647, "highest_NQR_line_MHz": 0.174}, "H": {"Vzz_1e21_V_per_m2": -0.034, "asymmetry": 0.54, "isotope": "2H", "quadrupole_coupling_size_MHz": 0.0024, "highest_NQR_line_MHz": 0.0021}, "Br": {"Vzz_1e21_V_per_m2": -3.06, "asymmetry": 0.17, "Vzz_axis": "along b", "isotope": "79Br", "quadrupole_coupling_size_MHz": 22.8, "highest_NQR_line_MHz": 11.5}}}, "structure": {"cell": {"a": 6.175, "b": 13.718, "c": 6.072}, "sites": [["Ba", "8m", 0, 0.0977, 0.2257], ["O", "4a", 0.25, 0, 0], ["H", "4b", 0.25, 0, 0.5], ["Br", "4g", 0, 0.25, 0.7488]], "relaxed_in": "r²SCAN+rVV10", "starting_structure": "a calculated one, made by putting other elements into a structure from the Materials Project or the Crystallography Open Database and relaxing it with the learned potential PET-OMat"}, "ground_state": {"method": "r²SCAN+rVV10", "program": "dft", "energy_above_hull_meV_per_atom": 0, "magnetic_order": "none"}, "notes_on_the_results": {"notes": ["By Löwdin's projections, Br's p orbital along the axis of Vzz holds 1.82 electrons, and the two across it 1.81 each on average. These counts move charge from anions to cations, so they compare only between sites with like neighbours, and to about 0.03 electron. In our tests an imbalance of under 0.2 electron followed the gradient poorly.", "Where the asymmetry is near 1, Vzz's sign and axis say little."]}, "run_times": {"this_property": ["r²SCAN+rVV10 single point with electric field gradients (10 atoms, 144 k-points): 27 s on 4 vCPUs (Intel Xeon).", "r²SCAN+rVV10 single point (10 atoms, 144 k-points): 29 s on 4 vCPUs (Intel Xeon).", "Together these used 3.7 vCPU-minutes."]}}